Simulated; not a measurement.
{"series": "Crystals of M(C6H15N)Br3 (C6H15N is CCN(CC)CC)", "what_changes": "the metal M, or the crystal's form", "about": "These values are gathered from the members' own records, and the series may have further members that aren't given here. A pair of members is compared in the methods that have both. The methods disagree on it if two put it in opposite orders, each by more than any stated margin, and it's otherwise too close to tell if one is within that margin. Signs are counted likewise. A percentage is null where the mean size is within the margin. Agreement between methods doesn't show that they're right.", "quantities": [{"quantity": "the static energy of sublimation, in kJ/mol", "methods_and_checks": ["Plane-wave PAW DFT in VASP 6.6.1, at 520 eV, without spin–orbit coupling. rev-vdW-DF2 relaxed the crystal, with its cell and in its starting symmetry unless a mode at Γ proved clearly unstable, and the free molecule. r²SCAN-D4, r²SCAN+rVV10 and, in all but the dearest crystals, PBE0-D4 are single points on those structures. The compound is taken to stay this crystal and to evaporate whole: melting, other crystal forms, the loss of a ligand and decomposition weren't calculated, so a value doesn't show that it can be sublimed. In a check against measurements, rev-vdW-DF2 met our marks for enthalpies and temperatures, but missed our mark for changes between like compounds. They're mostly halides, carbonyls, cyclopentadienyls and β-diketonates, with no amide or alkoxide. Some vibrations, single points and gases' shapes were redone after its first scores. On 69 measured crystals the enthalpy's mean error was 13% in rev-vdW-DF2, 13% in r²SCAN-D4, 19% in r²SCAN+rVV10 and 11% in PBE0-D4, with biases of +8%, +3%, +17% and +3%. Part of that is the measurements', as two of one compound differ by 13% on average, in the 39 that have several. In rev-vdW-DF2 the change between 92 like pairs was off by 14 kJ/mol (81% of its mean size), with the right sign in 40 of the 53 changes of 10 kJ/mol or more. On 29, the kelvins at which a measured pressure is reached were off by 8%, 12%, 8% and 12%, in that order of methods, and the pressures by a mean 1.0, 1.6, 1.0 and 1.7 powers of ten. For the 16 metal-organics, hypothetical packings included, log10 of the calculated pressure over the measured one averaged +1.2, +1.9, +0.1 and +2.4, and 9 M(acac)3's entropies of sublimation were 12 to 20% too high, which r²SCAN+rVV10's high enthalpies offset. Hypothetical packings were off by 24% in 25 enthalpies and 15% in 6 temperatures, in rev-vdW-DF2. The worst temperature, ZrBr4's, was off by -44%."], "members": [{"member": "Al(C6H15N)Br3 in Pna2_1, COD 4330867", "rev-vdW-DF2": 118.3, "r²SCAN-D4": 102.1, "r²SCAN+rVV10": 116.1, "PBE0-D4": 106.2}, {"member": "Ga(C6H15N)Br3 in Pna2_1, hypothetical, packed as its analogue in COD 4330867", "rev-vdW-DF2": 117.6, "r²SCAN-D4": 104.8, "r²SCAN+rVV10": 117.4, "PBE0-D4": 110.1}], "agreement": {"margin": 2.0, "all methods": {"on_each_member's_sign": {"agree": 2, "disagree": 0}, "on_each_pair's_order": {"agree": 0, "disagree": 0, "too_close_to_tell": 1}}, "r²SCAN-D4 against rev-vdW-DF2": {"on_each_member's_sign": {"agree": 2, "disagree": 0}, "on_each_pair's_order": {"agree": 0, "disagree": 0, "too_close_to_tell": 1}, "mean_difference": -14.5, "mean_absolute_difference_as_percent_of_the_mean_size": 12.3, "mean_absolute_difference_in_changes_between_members_as_percent_of_their_mean_size": null}, "r²SCAN+rVV10 against rev-vdW-DF2": {"on_each_member's_sign": {"agree": 2, "disagree": 0}, "on_each_pair's_order": {"agree": 0, "disagree": 0, "too_close_to_tell": 1}, "mean_difference": -1.2, "mean_absolute_difference_as_percent_of_the_mean_size": 1.0, "mean_absolute_difference_in_changes_between_members_as_percent_of_their_mean_size": null}, "PBE0-D4 against rev-vdW-DF2": {"on_each_member's_sign": {"agree": 2, "disagree": 0}, "on_each_pair's_order": {"agree": 0, "disagree": 0, "too_close_to_tell": 1}, "mean_difference": -9.8, "mean_absolute_difference_as_percent_of_the_mean_size": 8.3, "mean_absolute_difference_in_changes_between_members_as_percent_of_their_mean_size": null}}}]}